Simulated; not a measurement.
{"formula": "CoAuZn6", "space_group": "P-1", "property": "magnetic ground state among collinear orders", "method": {"name": "r²SCAN", "program": "dft", "known_error": "On metals of V to Ni other than oxides and halides in our tests, it told rightly whether a magnet has a net moment or is an antiferromagnet in 82 of 96, made strong magnets' net moments 14% too large on average, and gave moments to 13 of 22 that have no magnetic order. Its competing phases and elements may have used any of our builds. Put on one zero, their energies agreed within 0.13 meV per atom in nine of ten, but about one magnetic run in fifty ended in another state."}, "notes": ["The moments are spins alone, and a site's is that within a sphere whose radius is about 0.4 of its atom's shortest bond.", "The values with spin–orbit coupling rest on a further run, with no atom moved and the spins started along c. All the others leave it out.", "The crystal's structure is within 0.1 Å of space group C2/m.", "r²SCAN puts the magnetic metals Cr, Fe and Co too low in energy beside many of their compounds, so one that has been made can seem unstable, most of all where that element is among its competing phases.", "Plain r²SCAN's moments in the antiferromagnetic metals that we tested were about right where the measured ones are large, but 1 to 2 μB too high where those are about 2 μB or less. Plain r²SCAN also gives moments, small or large, to many metals that have no magnetic order."], "caution": "Some of these results are doubtful; see the notes after them.", "values": {"magnetic_order": "antiferromagnetic", "kind_of_order_is_decided_in_this_method": true, "net_moment_μB_per_formula_unit": 0.0, "site_moments_μB": {"Co": [1.71, -1.71]}, "with_spin_orbit": {"sizes_of_spin_moments_μB": {"Co": 1.72}}, "without_it_on_the_same_k_points": {"sizes_of_spin_moments_μB": {"Co": 1.72}}, "list_of_orders": [{"order": "the ground state's order (spins opposed in all of the Co–Co pairs at 4.35 Å, all at 4.71 Å, half at 6.38 Å, 1/3 at 6.41 Å and none at 6.43 Å)", "energy_meV_per_magnetic_atom": -12.6}, {"order": "parallel spins", "energy_meV_per_magnetic_atom": 0}, {"order": "spins opposed in none of the Co–Co pairs at 4.35 Å, none at 4.71 Å, all at 6.38 Å, 2/3 at 6.41 Å and none at 6.43 Å", "energy_meV_per_magnetic_atom": 5.5}, {"order": "spins opposed in none of the Co–Co pairs at 4.35 Å, all at 4.71 Å, none at 6.38 Å, all at 6.41 Å and all at 6.43 Å", "energy_meV_per_magnetic_atom": 32}]}, "structure": {"cell": {"a": 4.354, "b": 4.712, "c": 6.378, "alpha": 111.25, "beta": 109.85, "gamma": 90.25}, "sites": [["Co", "1a", 0, 0, 0], ["Au", "1e", 0.5, 0.5, 0], ["Zn", "2i", 0.131, 0.6968, 0.2614], ["Zn", "2i", 0.2413, 0.3175, 0.4828], ["Zn", "2i", 0.3775, 0.9046, 0.7549]], "relaxed_in": "r²SCAN", "starting_structure": "a calculated one from the Alexandria database"}, "ground_state": {"method": "r²SCAN", "program": "dft", "energy_above_hull_meV_per_atom": 78}, "notes_on_the_results": {"notes": ["By their coarse meshes of k-points, the list's energies can be several meV off.", "The crystal's relaxation began in space group Fmmm with 8 atoms in the primitive cell, and didn't keep that symmetry.", "Spins are opposed in all of the Co–Co pairs at 4.35 Å and in all at 4.71 Å. The spins form alternating (1 −1 0) layers, 3.2 Å apart.", "This is the lowest state found from 26 collinear starts. The list's distances and energies, per Co, are from rougher runs with fewer k-points, on one structure close to the final one. With the two compared states relaxed and with the full k-points, this state lies 9.2 meV per Co below parallel spins. The list leaves out further states.", "Parallel spins end 193 meV per Co lower from a later start than from their first one, which may come from another structure, other moments or another filling of the orbitals."]}}